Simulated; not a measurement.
{"material": "amorphous Al₀.₇Sm₀.₃O₁.₅ on SiGe", "family": "amorphous insulators on silicon, germanium and other cubic channels", "design": {"channel": "SiGe", "host": "Al", "guest": "Sm", "share": 0.3, "nitrogen": 0}, "what": "one cell of amorphous Al₀.₇Sm₀.₃O₁.₅", "formula": "Al32Sm14O69", "method": "Quenched from the melt with the learned potential PET-MAD, which also gave the vibrations, and relaxed with its cell in r²SCAN (our DFT code). The gap with vibrations is from one snapshot, so its difference from the gap at rest is noisy. A gap is at Γ. It passes over one filled level for every 20 anions, and up to as many empty ones that are spread over fewer than ten atoms. Our DFT code is version 0.2.0, and VASP is version 6.6.1, in our patched build r10. PET-MAD gives forces in two ways, as the gradient of its energy and by a quicker direct prediction, which needn't agree with it. This cell was quenched with the gradient, and the glasses in the method's own check against measurements with the direct forces. The optical permittivity is from r²SCAN in VASP.", "check_against_measurements": {"summary": "This method failed its check, against internal photoemission from one group on 12 channels and photoemission from seven groups on silicon. Between channels, a change in the insulator's conduction edge over the channel's valence edge was 0.68 eV off (root mean square), where 0.5 was allowed and predicting no change gives 0.70. A change of insulator was 0.69 eV off for electrons, against 0.64, and 0.87 for holes, against 0.92. Without silica, both were about twice as far off as predicting no change. Against internal photoemission, the conduction edges of insulators other than silica lay 0.5 eV too low on silicon, on average, and 0.5 eV too high on germanium. Barriers for holes were 0.7 eV too high on average, and Al₂O₃'s and HfO₂'s on silicon 0.9 to 2.3 eV too high. Nine of the alloy channels weren't compared, SiGe among them. The channel's gap, which the barrier for electrons subtracts, is unchecked, as are the density, the permittivity and the bonds.", "properties": {}}, "known_limit": "Where our DFT code holds a lanthanide's 4f shell in the core, it uses pslibrary's PAW files with an added f projector. That projector was set by agreement with VASP, so a repeat in VASP isn't wholly independent.", "caveats": ["The learned potential treated Sm as Y. DFT has Sm with its 4f shell in the core, so the edges leave out any 4f levels.", "By our own rule, a cell is partly crystallised if its cations' strongest Bragg peak is over half a perfect crystal's. Glassy ones have 0.15 to 0.4 of it, and some lie between.", "The hybrid's gaps of these glasses can miss those of real films by about 2 eV either way. Silica's is 9.9 eV against a measured 8.9 (Afanas'ev and Stesmans, 2000)."], "quench_ps": 13.8, "partly_crystallised": false, "density_g_cm3": 4.453, "optical_permittivity_zz": 3.053, "gap_ev": {"r2scan": 4.396, "hse06": 5.424, "dielectric_dependent_pbe0": 6.897, "dielectric_dependent_pbe0_with_vibrations": 6.875}, "cations": {"Al": {"anions_around": 4.281, "median_bond_angstrom": 1.774}, "Sm": {"anions_around": 6.714, "median_bond_angstrom": 2.386}}, "largest_force_left_ev_angstrom": 0.068, "structure_from_learned_potential": {"lattice_angstrom": [[11.383, 0.0, 0.0], [0.0, 11.383, 0.0], [0.0, 0.0, 11.383]], "sites_fractional": [["Al", 0.9547, 0.4, 0.7847], ["O", 0.3759, 0.9705, 0.551], ["O", 0.2937, 0.6991, 0.5916], ["O", 0.3925, 0.2768, 0.2872], ["O", 0.4476, 0.2899, 0.0457], ["O", 0.9182, 0.703, 0.6815], ["Al", 0.342, 0.5994, 0.4754], ["Al", 0.2987, 0.5007, 0.8166], ["O", 0.1697, 0.5453, 0.4761], ["Sm", 0.5817, 0.8535, 0.5626], ["O", 0.2421, 0.4777, 0.1595], ["O", 0.632, 0.3163, 0.1613], ["Sm", 0.7072, 0.3014, 0.3495], ["Sm", 0.3117, 0.8422, 0.4209], ["Sm", 0.0502, 0.0534, 0.563], ["O", 0.413, 0.8491, 0.2221], ["O", 0.9072, 0.9173, 0.5077], ["Sm", 0.2235, 0.2363, 0.7609], ["O", 0.0411, 0.327, 0.0462], ["O", 0.4795, 0.2487, 0.582], ["Al", 0.9302, 0.1545, 0.8576], ["Al", 0.1431, 0.445, 0.0373], ["O", 0.2242, 0.2265, 0.133], ["O", 0.3384, 0.3949, 0.7138], ["Al", 0.5039, 0.2168, 0.1912], ["Al", 0.178, 0.533, 0.315], ["O", 0.6299, 0.1745, 0.7954], ["O", 0.1378, 0.8667, 0.4941], ["O", 0.2015, 0.6286, 0.7911], ["O", 0.249, 0.7428, 0.0152], ["O", 0.2309, 0.1433, 0.9357], ["O", 0.2272, 0.4095, 0.914], ["O", 0.2716, 0.0155, 0.32], ["O", 0.4751, 0.7013, 0.4589], ["Al", 0.4557, 0.4014, 0.61], ["Al", 0.3381, 0.186, 0.0345], ["O", 0.9555, 0.7098, 0.4566], ["O", 0.7144, 0.6988, 0.5158], ["O", 0.5713, 0.1483, 0.3152], ["Al", 0.9222, 0.5949, 0.3567], ["Al", 0.5568, 0.6165, 0.7593], ["O", 0.8468, 0.1004, 0.7297], ["Sm", 0.0727, 0.3662, 0.5036], ["O", 0.7208, 0.2879, 0.5364], ["O", 0.7276, 0.9422, 0.896], ["O", 0.3033, 0.8638, 0.7864], ["Al", 0.844, 0.7838, 0.5682], ["Al", 0.5706, 0.8378, 0.2309], ["O", 0.954, 0.2192, 0.5476], ["O", 0.402, 0.463, 0.4848], ["Al", 0.5546, 0.4028, 0.0532], ["Al", 0.5202, 0.1471, 0.6912], ["Al", 0.1151, 0.0101, 0.2451], ["Sm", 0.3565, 0.1676, 0.4492], ["O", 0.05, 0.0807, 0.3737], ["Al", 0.7155, 0.0072, 0.7523], ["O", 0.2945, 0.6441, 0.3246], ["O", 0.0697, 0.5794, 0.0156], ["Al", 0.6087, 0.6336, 0.4101], ["Al", 0.7144, 0.6689, 0.1464], ["Al", 0.6996, 0.8842, 0.0355], ["O", 0.6022, 0.0251, 0.645], ["Al", 0.6718, 0.0314, 0.3072], ["O", 0.8222, 0.228, 0.9441], ["O", 0.0464, 0.5899, 0.2632], ["O", 0.4903, 0.5341, 0.0766], ["O", 0.5736, 0.491, 0.6681], ["O", 0.0257, 0.2629, 0.7996], ["O", 0.1633, 0.0338, 0.7219], ["O", 0.7572, 0.8669, 0.6814], ["O", 0.6566, 0.4876, 0.4113], ["O", 0.0427, 0.8671, 0.2614], ["O", 0.4276, 0.087, 0.1194], ["O", 0.1654, 0.3725, 0.3367], ["O", 0.384, 0.1106, 0.7515], ["O", 0.0197, 0.0708, 0.9443], ["Al", 0.3392, 0.9791, 0.1832], ["O", 0.0165, 0.1104, 0.1668], ["Sm", 0.8566, 0.3606, 0.0849], ["Sm", 0.9887, 0.7253, 0.1324], ["Sm", 0.1678, 0.9446, 0.9165], ["O", 0.6097, 0.688, 0.2665], ["O", 0.8829, 0.4756, 0.8991], ["Sm", 0.8437, 0.7784, 0.8384], ["Sm", 0.0941, 0.6491, 0.6145], ["O", 0.6695, 0.9591, 0.168], ["O", 0.6443, 0.4005, 0.9198], ["O", 0.4157, 0.6008, 0.8252], ["O", 0.8143, 0.7726, 0.0445], ["O", 0.8114, 0.3433, 0.7307], ["O", 0.2031, 0.976, 0.1102], ["O", 0.8833, 0.2989, 0.2611], ["O", 0.7426, 0.5332, 0.0765], ["Al", 0.7404, 0.5254, 0.9238], ["Al", 0.9356, 0.1544, 0.2931], ["O", 0.9051, 0.4749, 0.4502], ["O", 0.507, 0.752, 0.7044], ["Sm", 0.754, 0.4829, 0.5745], ["O", 0.2038, 0.2129, 0.5568], ["Al", 0.8249, 0.2228, 0.6241], ["O", 0.6017, 0.9091, 0.3725], ["Al", 0.0961, 0.1754, 0.0476], ["Al", 0.0088, 0.8493, 0.4117], ["Al", 0.1422, 0.6806, 0.9257], ["Al", 0.7153, 0.2847, 0.848], ["O", 0.6944, 0.6361, 0.8312], ["O", 0.0329, 0.4679, 0.6732], ["O", 0.5963, 0.7745, 0.0777], ["O", 0.8391, 0.6635, 0.2452], ["Al", 0.3524, 0.726, 0.7368], ["Sm", 0.3755, 0.6596, 0.1352], ["O", 0.7992, 0.1034, 0.3399], ["Al", 0.3107, 0.987, 0.6929], ["Al", 0.2654, 0.3366, 0.2293], ["O", 0.0345, 0.7938, 0.9136]]}, "structure_after_r2scan": {"lattice_angstrom": [[11.381, -0.156, 0.073], [-0.156, 11.292, 0.023], [0.073, 0.023, 11.819]], "sites_fractional": [["Al", 0.9402, 0.4044, 0.7741], ["O", 0.3822, 0.9428, 0.5636], ["O", 0.2998, 0.6789, 0.5965], ["O", 0.4097, 0.3025, 0.2673], ["O", 0.4609, 0.2857, 0.0434], ["O", 0.9106, 0.7085, 0.6782], ["Al", 0.3443, 0.589, 0.4757], ["Al", 0.2931, 0.5043, 0.8207], ["O", 0.1684, 0.539, 0.4724], ["Sm", 0.5805, 0.8704, 0.5581], ["O", 0.2356, 0.4777, 0.1573], ["O", 0.6463, 0.3236, 0.1549], ["Sm", 0.7245, 0.3153, 0.3537], ["Sm", 0.3156, 0.8387, 0.4174], ["Sm", 0.0545, 0.0514, 0.5564], ["O", 0.4119, 0.8475, 0.2219], ["O", 0.909, 0.9095, 0.5031], ["Sm", 0.2221, 0.2324, 0.7657], ["O", 0.0456, 0.3168, 0.0435], ["O", 0.4849, 0.2607, 0.6009], ["Al", 0.9317, 0.1623, 0.8616], ["Al", 0.1439, 0.4397, 0.0369], ["O", 0.2289, 0.2239, 0.132], ["O", 0.3369, 0.4011, 0.7212], ["Al", 0.5162, 0.223, 0.187], ["Al", 0.1835, 0.5279, 0.3161], ["O", 0.6194, 0.1637, 0.8127], ["O", 0.1349, 0.8444, 0.498], ["O", 0.1775, 0.607, 0.7941], ["O", 0.2379, 0.7356, 0.0065], ["O", 0.2425, 0.1378, 0.9411], ["O", 0.2373, 0.4106, 0.9239], ["O", 0.2671, 0.0098, 0.3189], ["O", 0.4761, 0.693, 0.458], ["Al", 0.4592, 0.4107, 0.6279], ["Al", 0.3462, 0.1833, 0.039], ["O", 0.9468, 0.6915, 0.4531], ["O", 0.7118, 0.7114, 0.5162], ["O", 0.5778, 0.1613, 0.3108], ["Al", 0.9222, 0.5844, 0.3467], ["Al", 0.5556, 0.6255, 0.7633], ["O", 0.8424, 0.1042, 0.745], ["Sm", 0.0574, 0.3563, 0.4901], ["O", 0.7241, 0.2922, 0.5403], ["O", 0.717, 0.9394, 0.9002], ["O", 0.298, 0.8543, 0.7808], ["Al", 0.8356, 0.7911, 0.5763], ["Al", 0.5696, 0.8401, 0.2302], ["O", 0.9424, 0.2069, 0.5578], ["O", 0.3961, 0.4458, 0.4978], ["Al", 0.5643, 0.4059, 0.0516], ["Al", 0.5219, 0.1498, 0.697], ["Al", 0.119, 0.009, 0.2506], ["Sm", 0.3572, 0.2485, 0.4489], ["O", 0.0548, 0.0976, 0.3675], ["Al", 0.7104, 0.0108, 0.7628], ["O", 0.3048, 0.6311, 0.3267], ["O", 0.0603, 0.5673, 0.021], ["Al", 0.6145, 0.6424, 0.411], ["Al", 0.7157, 0.6711, 0.1443], ["Al", 0.694, 0.8868, 0.0392], ["O", 0.6183, 0.0448, 0.6429], ["Al", 0.6683, 0.0387, 0.3006], ["O", 0.8227, 0.2315, 0.9464], ["O", 0.054, 0.5859, 0.2666], ["O", 0.4909, 0.5316, 0.0739], ["O", 0.5754, 0.5036, 0.6733], ["O", 0.0221, 0.2769, 0.7985], ["O", 0.1639, 0.0282, 0.7178], ["O", 0.7562, 0.8758, 0.6863], ["O", 0.655, 0.4959, 0.4196], ["O", 0.0453, 0.8645, 0.2748], ["O", 0.4302, 0.0889, 0.1285], ["O", 0.1972, 0.3649, 0.3423], ["O", 0.3847, 0.1019, 0.7464], ["O", 0.0248, 0.0768, 0.9394], ["Al", 0.3394, 0.9788, 0.1892], ["O", 0.0197, 0.095, 0.163], ["Sm", 0.8598, 0.3707, 0.0837], ["Sm", 0.9952, 0.7292, 0.1325], ["Sm", 0.1761, 0.9352, 0.9207], ["O", 0.6246, 0.6978, 0.2709], ["O", 0.8802, 0.4917, 0.8816], ["Sm", 0.8411, 0.7817, 0.8415], ["Sm", 0.0916, 0.6501, 0.6111], ["O", 0.6649, 0.9647, 0.1663], ["O", 0.6439, 0.3986, 0.9171], ["O", 0.4086, 0.6107, 0.8206], ["O", 0.8114, 0.7826, 0.0563], ["O", 0.798, 0.3354, 0.7375], ["O", 0.2053, 0.968, 0.1156], ["O", 0.8991, 0.2951, 0.2512], ["O", 0.7351, 0.5405, 0.0634], ["Al", 0.7371, 0.5272, 0.9172], ["Al", 0.9382, 0.148, 0.2809], ["O", 0.8893, 0.4552, 0.4227], ["O", 0.514, 0.7589, 0.7026], ["Sm", 0.7656, 0.4924, 0.5788], ["O", 0.1966, 0.224, 0.5623], ["Al", 0.8133, 0.2171, 0.6322], ["O", 0.5916, 0.9169, 0.3654], ["Al", 0.0996, 0.1679, 0.0494], ["Al", 0.0073, 0.8312, 0.4159], ["Al", 0.129, 0.6667, 0.9234], ["Al", 0.7107, 0.2763, 0.8561], ["O", 0.6866, 0.6428, 0.838], ["O", 0.9854, 0.4683, 0.6454], ["O", 0.5904, 0.7732, 0.0836], ["O", 0.8431, 0.6413, 0.2329], ["Al", 0.3616, 0.7293, 0.7253], ["Sm", 0.3741, 0.6601, 0.1267], ["O", 0.8026, 0.0992, 0.3332], ["Al", 0.3093, 0.9792, 0.6903], ["Al", 0.2747, 0.3402, 0.2166], ["O", 0.0296, 0.7854, 0.9165]]}, "run_times": ["r²SCAN and HSE06 on the channel's crystal in our DFT code (8 atoms): 40 s on 16 vCPUs (AMD EPYC).", "melt and quench of the insulator on the channel with PET-MAD, 10 runs (229 atoms): 768 to 1,662 s each on 16 vCPUs (AMD EPYC, Intel Xeon).", "r²SCAN relaxation of the stack in our DFT code, 10 runs (229 atoms): 138 to 386 s each on 16 vCPUs (AMD EPYC, Intel Xeon).", "melt, quench and vibrations of the glass with PET-MAD, on its energy's gradient, 6 runs (115 atoms): 4,129 to 4,262 s each on 4 vCPUs (AMD EPYC).", "r²SCAN relaxation of the glass in our DFT code, 6 runs (115 atoms): 127 to 180 s each on 16 vCPUs (AMD EPYC, Intel Xeon).", "levels of the glass in our DFT code, once with HSE06 and twice with dielectric-dependent PBE0, 6 runs (115 atoms): 174 to 303 s each on 16 vCPUs (AMD EPYC, Intel Xeon)."]}